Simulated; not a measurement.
{"reaction": "Ti(NiPr2)4 → Ti(NHiPr)(NiPr2)3 + propene", "what": "Loss of an alkene from NiPr2 in tetrakis(diisopropylamido)titanium, in the gas", "ligands": {"NiPr2": "diisopropylamido", "NHiPr": "isopropylamido"}, "about": "Each species is calculated as one uncharged molecule in vacuum, in its lowest form found, whatever its form in a real solid, liquid or vapour. Molecules are chosen to fill series, and some have never been made.", "series": ["Loss of an alkene from NiPr2 in M(NiPr2)4, in the gas", "Loss of an alkene from X in TiX4, in the gas", "Loss of an alkene from NiPr2 in Ti(NiPr2)Z3, in the gas"], "method": {"program": "The DFT code, in Gaussian basis sets, with all electrons and scalar relativity (X2C).", "structures": "Shapes, conformers and spins were searched with the learned potential OrbMol-v2. The lowest few of each spin were then relaxed in PBE0-D3(BJ), which also gave the harmonic vibrations. That used x2c-TZVPPall on C and H, and the energies' basis on other atoms.", "energies": "Single points on those structures, each with a search for lower electronic states, in x2c-TZVPPall (quadruple zeta from K on) with added diffuse functions, and with no counterpoise correction. Open shells are unrestricted, and so is a singlet where that lowers it. Each species has the spin that is lowest in ωB97M-V, which is the main method. ωB97M(2) is a double hybrid.", "thermal_terms": "An ideal gas at 1 bar, of rigid rotors with PBE0-D3(BJ)'s unscaled harmonic vibrations. The entropy of modes under about 100 cm⁻¹ is damped by Grimme's formula. Only one conformer counts, so entropies and free energies of floppy molecules are rough. All the methods share these terms, and the spin–orbit shift.", "charges_and_bond_orders": "Intrinsic charges and spin populations come from the DFT code's own form of intrinsic atomic orbitals, and bond orders are Wiberg–Mayer indices in similar orbitals.", "spin_orbit_coupling": "Only degenerate radicals' first-order lowering is counted, from their PBE0 orbitals, or for a free atom from the DFT code's built-in PBE atom."}, "check_against_measurements": "This kind of step is unchecked, as the check had no such case. On 16 measured enthalpies of reductive elimination (of H2, CH4, SiH4 or a halogen, mostly from groups 13 and 14), ωB97M-V is off by a mean of 11 kJ/mol (3.7%), and passes the marks that were set beforehand.", "check_of_the_search": "Of 139 random reactions that were searched again, with 2.5 times the effort and other random starts, 0 of 263 species and 2 of 32 saddles came out over 4 kJ/mol lower. The largest fall in a barrier was 41 kJ/mol (13%). The reaction enthalpies moved by a mean of 0.1 kJ/mol (0.04%). That leaves out 1 whose repeat hadn't ended.", "products_less_reactants": {"enthalpy_at_298_K_kJ_per_mol": {"ωB97M-V": 12.3, "PBE0-D3(BJ)": 16.2, "r²SCAN-D4": 7.5, "ωB97M(2)": 14.3}, "agreement": "The 4 values agree on its sign. They span 9 kJ/mol, or 71% of ωB97M-V's.", "its_parts_kJ_per_mol": {"ωB97M-V electronic energy": 26.9, "spin–orbit shift": 0.0, "PBE0-D3(BJ) zero-point energy": -19.8, "heating to 298 K": 5.3}, "PBE0-D3(BJ)_entropy_at_298_K_J_per_mol_K": 225, "ωB97M-V_Gibbs_energy_at_1_bar_kJ_per_mol": {"298 K": -55, "500 K": -100, "700 K": -144}, "D3(BJ)_dispersion's_part_of_PBE0's_value_kJ_per_mol": 38.9}, "barrier": {"path": "One step, in the reactant's spin, in which a hydrogen moves from the alkyl group's second carbon to the ligand's donor atom, whose bond to that group breaks. No other mechanism was searched, and one may be faster.", "search": "It's the lowest found in 48 tries with the learned potential OrbMol-v2, refined in PBE0-D3(BJ). Only the potential's own saddle, which lies close by, was followed downhill to both sides.", "check_against_measurements": "This kind of step is unchecked, as the check had no such case. A check on 9 measured activation energies (of β-hydride elimination from alkyls of B, Al and Ga, and of the decay of SiH4, Si2H6 and GeH4) missed its marks, as only 5 gave a saddle in PBE0. With ωB97M-V added for such saddles, 9 of the same cases give one, and ωB97M-V is off by a mean of 10 kJ/mol (6.3%), and most on Si2H6, whose saddle lies under its products. Its changes between like molecules are 83% off, and too few are clear for a verdict.", "from_the_separate_reactants_to_the_saddle_without_tunnelling": {"enthalpy_at_298_K_kJ_per_mol": {"ωB97M-V": 285.9, "PBE0-D3(BJ)": 273.2, "r²SCAN-D4": 270.6, "ωB97M(2)": 285.0}, "agreement": "The 4 values agree on its sign. They span 15 kJ/mol, or 5% of ωB97M-V's.", "its_parts_kJ_per_mol": {"ωB97M-V electronic energy": 301.5, "spin–orbit shift": 0.0, "PBE0-D3(BJ) zero-point energy": -15.9, "heating to 298 K": 0.2}, "PBE0-D3(BJ)_entropy_at_298_K_J_per_mol_K": 9, "ωB97M-V_Gibbs_energy_at_1_bar_kJ_per_mol": {"298 K": 283, "500 K": 282, "700 K": 280}, "D3(BJ)_dispersion's_part_of_PBE0's_value_kJ_per_mol": -4.2}, "saddle_in_PBE0-D3(BJ)": {"imaginary_wavenumber_cm⁻¹": 877, "breaking": [{"bond": "C–H", "length_Å": 1.685, "order": 0.27}, {"bond": "N–C", "length_Å": 1.566, "order": 0.87}], "forming": [{"bond": "N–H", "length_Å": 1.139, "order": 0.59}], "moving_hydrogen's_intrinsic_charge_e": 0.27, "centre's_intrinsic_charge_e": 1.33, "atoms_Å": "Ti 0.000 0.000 0.000; C -2.257 -0.096 3.888; C -1.654 0.551 2.644; C -2.440 1.778 2.216; N -1.354 -0.395 1.543; C -2.468 -1.394 1.079; C -3.887 -0.859 1.038; C -2.146 -2.582 1.948; H -2.273 0.645 4.690; H -1.666 -0.954 4.207; H -3.276 -0.442 3.731; H -0.672 0.905 2.963; H -3.475 1.541 1.975; H -2.447 2.508 3.028; H -1.989 2.247 1.340; H -2.187 -1.632 0.051; H -4.291 -0.673 2.032; H -4.508 -1.634 0.584; H -4.002 0.050 0.443; H -2.079 -3.522 1.396; H -2.838 -2.699 2.787; H -1.004 -1.349 2.057; C -3.247 1.844 -1.494; C -2.155 0.812 -1.765; C -2.251 0.374 -3.232; N -0.813 1.165 -1.292; C -0.179 2.409 -1.744; C -0.724 3.679 -1.089; C -0.107 2.594 -3.256; H -3.171 2.694 -2.173; H -4.223 1.384 -1.662; H -3.216 2.213 -0.470; H -2.433 -0.065 -1.171; H -1.383 -0.200 -3.547; H -3.139 -0.249 -3.365; H -2.352 1.226 -3.903; H 0.852 2.322 -1.401; H -0.038 4.509 -1.282; H -0.809 3.561 -0.009; H -1.699 3.968 -1.476; H 0.252 1.692 -3.753; H 0.586 3.407 -3.483; H -1.073 2.863 -3.685; C 1.805 1.252 2.883; C 1.372 1.780 1.515; C 1.894 3.198 1.312; N 1.639 0.865 0.406; C 2.932 0.949 -0.256; C 2.876 0.330 -1.642; C 4.094 0.351 0.535; H 1.398 1.879 3.679; H 1.460 0.229 3.040; H 2.890 1.256 2.983; H 0.271 1.879 1.557; H 2.981 3.234 1.408; H 1.476 3.853 2.077; H 1.621 3.599 0.337; H 3.157 2.014 -0.399; H 2.107 0.801 -2.256; H 2.649 -0.733 -1.587; H 3.836 0.454 -2.145; H 3.938 -0.713 0.715; H 5.022 0.465 -0.031; H 4.233 0.842 1.497; C 0.442 -2.042 -3.118; C -0.375 -2.206 -1.838; C -0.989 -3.599 -1.746; N 0.329 -1.772 -0.625; C 1.065 -2.818 0.098; C 2.270 -3.374 -0.659; C 1.498 -2.373 1.484; H 0.802 -1.017 -3.210; H -0.179 -2.267 -3.989; H 1.305 -2.705 -3.147; H -1.226 -1.530 -1.949; H -0.234 -4.387 -1.756; H -1.640 -3.758 -2.607; H -1.589 -3.710 -0.841; H 0.370 -3.648 0.259; H 3.025 -2.606 -0.833; H 2.732 -4.166 -0.065; H 1.996 -3.807 -1.620; H 2.088 -1.458 1.451; H 0.626 -2.240 2.129; H 2.114 -3.152 1.938"}}, "rates": {"method": "Transition-state theory for this one path, with no tunnelling or recrossing. It's capped where the step or its reverse would outrun the collisions of hard spheres 5 Å across. It's the forward rate alone, in the high-pressure limit, so a small molecule at a reactor's pressure can be far slower, and a surface far faster. The rates aren't checked against measurements, and an error of 10 kJ/mol changes one 8-fold at 300 °C. The methods share their entropies, whose error can be tenfold too, and isn't in the spread.", "200 °C": {"log10_of_the_rate_per_s": {"ωB97M-V": -18.1, "PBE0-D3(BJ)": -16.7, "r²SCAN-D4": -16.4, "ωB97M(2)": -18.0}, "spread_across_methods_in_powers_of_ten": 1.7, "in_ωB97M-V": {"set_by": "the saddle", "ΔH_kJ_per_mol": 286, "log10_of_the_prefactor_of_exp(−ΔH/RT)_per_s": 13.4}}, "300 °C": {"log10_of_the_rate_per_s": {"ωB97M-V": -12.5, "PBE0-D3(BJ)": -11.4, "r²SCAN-D4": -11.2, "ωB97M(2)": -12.5}, "spread_across_methods_in_powers_of_ten": 1.4, "in_ωB97M-V": {"set_by": "the saddle", "ΔH_kJ_per_mol": 286, "log10_of_the_prefactor_of_exp(−ΔH/RT)_per_s": 13.5}}, "400 °C": {"log10_of_the_rate_per_s": {"ωB97M-V": -8.6, "PBE0-D3(BJ)": -7.6, "r²SCAN-D4": -7.4, "ωB97M(2)": -8.6}, "spread_across_methods_in_powers_of_ten": 1.2, "in_ωB97M-V": {"set_by": "the saddle", "ΔH_kJ_per_mol": 286, "log10_of_the_prefactor_of_exp(−ΔH/RT)_per_s": 13.6}}}, "species": [{"species": "Ti(NiPr2)4", "name": "tetrakis(diisopropylamido)titanium", "formula": "C24H56N4Ti", "spin": "singlet", "starts_relaxed": {"by the learned potential": 72, "by DFT, until clearly higher": 1}, "in_PBE0-D3(BJ)": {"bonds_to_the_centre": [{"ligand": "NiPr2", "count": 2, "distances_Å": {"Ti–N": 1.939}, "bond_order": 0.95, "relaxed_force_constant_N_per_m": 264, "ligand's_intrinsic_charge_e": -0.34}, {"ligand": "NiPr2", "count": 2, "distances_Å": {"Ti–N": 1.928}, "bond_order": 0.95, "relaxed_force_constant_N_per_m": 266, "ligand's_intrinsic_charge_e": -0.33}], "angles_degrees": {"N–Ti–N": [103, 104, 107, 113, 115]}, "centre's_charge_e": {"intrinsic": 1.33, "Bader": 2.12}, "dipole_moment_D": 0.09, "highest_filled_level_eV": -5.56, "orbital_gap_eV": 4.9, "zero_point_energy_kJ_per_mol": 2057.2, "entropy_at_298_K_J_per_mol_K": 912, "strongest_harmonic_infrared_bands_[cm⁻¹,km/mol]": [[1234, 196], [3049, 223], [3057, 208], [3120, 227], [3128, 198]], "atoms_Å": "Ti 0.000 0.000 0.000; C -1.903 1.283 3.226; C -2.153 0.861 1.772; C -3.661 0.797 1.539; N -1.391 -0.301 1.318; C -1.801 -1.647 1.720; C -3.000 -2.210 0.952; C -1.996 -1.850 3.219; H -2.193 2.328 3.362; H -0.856 1.180 3.502; H -2.492 0.690 3.925; H -1.790 1.687 1.147; H -4.143 0.121 2.247; H -4.096 1.788 1.691; H -3.905 0.470 0.530; H -0.965 -2.286 1.437; H -3.947 -1.774 1.266; H -3.065 -3.289 1.116; H -2.886 -2.041 -0.120; H -2.084 -2.918 3.431; H -2.904 -1.371 3.586; H -1.149 -1.459 3.785; C -3.188 1.724 -1.816; C -2.068 0.691 -1.942; C -2.049 0.171 -3.386; N -0.770 1.094 -1.405; C -0.181 2.374 -1.799; C -0.780 3.600 -1.104; C -0.091 2.616 -3.303; H -3.065 2.532 -2.538; H -4.149 1.247 -2.025; H -3.233 2.157 -0.819; H -2.373 -0.157 -1.315; H -1.169 -0.437 -3.584; H -2.937 -0.440 -3.569; H -2.060 0.985 -4.109; H 0.848 2.327 -1.442; H -0.119 4.459 -1.244; H -0.879 3.426 -0.032; H -1.759 3.873 -1.496; H 0.338 1.756 -3.818; H 0.549 3.481 -3.493; H -1.065 2.830 -3.746; C 1.758 1.278 3.105; C 1.266 1.893 1.796; C 1.759 3.329 1.647; N 1.495 1.048 0.621; C 2.746 1.262 -0.097; C 2.793 0.475 -1.398; C 4.016 0.964 0.699; H 1.455 1.899 3.952; H 1.330 0.285 3.241; H 2.843 1.182 3.134; H 0.180 1.973 1.899; H 2.848 3.399 1.654; H 1.388 3.925 2.483; H 1.393 3.782 0.725; H 2.795 2.325 -0.376; H 1.919 0.662 -2.023; H 2.836 -0.596 -1.208; H 3.679 0.760 -1.967; H 4.041 -0.076 1.028; H 4.891 1.136 0.067; H 4.117 1.600 1.577; C 0.725 -2.191 -3.001; C -0.140 -2.309 -1.748; C -0.704 -3.719 -1.603; N 0.499 -1.783 -0.539; C 1.259 -2.736 0.261; C 2.472 -3.352 -0.436; C 1.713 -2.133 1.581; H 1.051 -1.160 -3.140; H 0.154 -2.490 -3.884; H 1.614 -2.819 -2.951; H -1.009 -1.670 -1.929; H 0.079 -4.477 -1.536; H -1.310 -3.955 -2.480; H -1.341 -3.805 -0.723; H 0.589 -3.572 0.515; H 3.187 -2.583 -0.736; H 2.981 -4.032 0.251; H 2.199 -3.924 -1.321; H 2.451 -1.349 1.422; H 0.884 -1.694 2.138; H 2.162 -2.909 2.204"}}, {"species": "Ti(NHiPr)(NiPr2)3", "name": "tris(diisopropylamido)(isopropylamido)titanium", "formula": "C21H50N4Ti", "spin": "singlet", "starts_relaxed": {"by the learned potential": 76, "by DFT, until clearly higher": 1}, "in_PBE0-D3(BJ)": {"bonds_to_the_centre": [{"ligand": "NHiPr", "count": 1, "distances_Å": {"Ti–N": 1.89}, "bond_order": 1.05, "relaxed_force_constant_N_per_m": 297, "ligand's_intrinsic_charge_e": -0.29}, {"ligand": "NiPr2", "count": 2, "distances_Å": {"Ti–N": 1.922}, "bond_order": 0.94, "relaxed_force_constant_N_per_m": 272, "ligand's_intrinsic_charge_e": -0.33}, {"ligand": "NiPr2", "count": 1, "distances_Å": {"Ti–N": 1.939}, "bond_order": 0.9, "relaxed_force_constant_N_per_m": 260, "ligand's_intrinsic_charge_e": -0.37}], "angles_degrees": {"N–Ti–N": [106, 107, 108, 109, 111, 116]}, "centre's_charge_e": {"intrinsic": 1.32, "Bader": 2.13}, "dipole_moment_D": 0.15, "highest_filled_level_eV": -5.52, "orbital_gap_eV": 5.01, "zero_point_energy_kJ_per_mol": 1828.0, "entropy_at_298_K_J_per_mol_K": 873, "strongest_harmonic_infrared_bands_[cm⁻¹,km/mol]": [[541, 166], [1131, 177], [3050, 228], [3118, 273], [3137, 202]], "atoms_Å": "Ti 0.000 0.000 0.000; C -2.577 -2.321 2.175; C -2.211 -2.104 0.712; C -3.422 -2.353 -0.178; N -1.647 -0.786 0.491; H -1.709 -2.187 2.821; H -3.344 -1.606 2.486; H -2.975 -3.326 2.335; H -1.435 -2.825 0.443; H -4.212 -1.629 0.044; H -3.165 -2.254 -1.232; H -3.830 -3.353 -0.015; H -2.343 -0.080 0.719; C 0.394 3.313 -1.983; C 0.800 1.843 -1.999; C 1.469 1.483 -3.324; N -0.294 0.943 -1.649; C -1.433 0.989 -2.560; C -2.702 1.499 -1.889; C -1.681 -0.352 -3.235; H 1.261 3.959 -2.141; H -0.063 3.573 -1.027; H -0.326 3.534 -2.773; H 1.569 1.714 -1.225; H 2.319 2.142 -3.515; H 1.830 0.455 -3.312; H 0.777 1.591 -4.162; H -1.195 1.704 -3.355; H -3.499 1.639 -2.624; H -2.522 2.451 -1.389; H -3.058 0.780 -1.149; H -0.822 -0.655 -3.836; H -2.556 -0.306 -3.889; H -1.857 -1.122 -2.483; C 0.433 -3.294 -1.881; C 1.226 -1.998 -1.739; C 2.627 -2.165 -2.319; N 1.193 -1.466 -0.371; C 1.959 -2.251 0.595; C 3.381 -1.738 0.817; C 1.231 -2.365 1.927; H 0.441 -3.634 -2.919; H 0.848 -4.099 -1.270; H -0.605 -3.142 -1.583; H 0.719 -1.253 -2.352; H 3.195 -1.236 -2.250; H 2.559 -2.445 -3.372; H 3.190 -2.951 -1.809; H 2.050 -3.270 0.198; H 3.373 -0.777 1.328; H 3.942 -2.440 1.439; H 3.918 -1.615 -0.122; H 1.847 -2.890 2.661; H 0.999 -1.376 2.329; H 0.294 -2.909 1.814; C 2.624 1.241 2.816; C 1.980 1.600 1.477; C 2.233 3.076 1.173; N 0.574 1.214 1.399; C -0.279 1.861 2.395; C -1.443 2.606 1.754; C -0.772 0.894 3.465; H 2.208 1.847 3.624; H 3.700 1.430 2.787; H 2.467 0.193 3.067; H 2.501 1.023 0.703; H 3.305 3.285 1.173; H 1.828 3.359 0.203; H 1.778 3.722 1.928; H 0.320 2.621 2.908; H -2.041 3.119 2.510; H -1.080 3.343 1.037; H -2.110 1.928 1.216; H -1.390 0.115 3.017; H -1.365 1.416 4.220; H 0.068 0.409 3.965"}}, {"species": "propene", "name": "propene", "formula": "C3H6", "smiles": "C=CC", "spin": "singlet"}], "run_times": ["search over shapes, conformers and spins, with the learned potential OrbMol-v2, 3 runs (9 to 85 atoms): 18 to 2,874 s each on 4 vCPUs (AMD EPYC, Intel Xeon).", "PBE0-D3(BJ) relaxations and vibrations, in the DFT code, 2 runs (76 to 85 atoms): 77 to 99 s each on one H200.", "single points in four functionals, with PBE0's charges and bond orders, in the DFT code, 3 runs (76 to 85 atoms): 65 to 90 s each on one H200.", "PBE0-D3(BJ) relaxations and vibrations, in the DFT code (9 atoms): 12 s on 4 vCPUs (AMD EPYC).", "single points in four functionals, with PBE0's charges and bond orders, in the DFT code (9 atoms): 27 s on 4 vCPUs (AMD EPYC).", "search for the saddle point, with the learned potential OrbMol-v2 (85 atoms): 7,150 s on 4 vCPUs (AMD EPYC).", "PBE0-D3(BJ) saddle search and vibrations, in the DFT code (85 atoms): 80 s on one H200."]}